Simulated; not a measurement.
{"formula": "V3Rh2", "space_group": "I4/mmm", "property": "Bader charges", "method": {"name": "r²SCAN, with Bader's analysis of the density", "program": "our DFT code", "known_error": "In our tests on over 100 crystals, our DFT code's and VASP's mean charges of an element differed by 0.01 e in the median, and by about 0.3 e at most, in perchlorates, where our DFT code's match a calculation with all the electrons."}, "notes": ["Sites are numbered by element in the order of the structure's list, and are given only where an element's atoms differ by 0.05 e or more.", "A Bader charge is not an oxidation state: in a salt it's usually smaller, and in an alloy it also counts how the atoms share the space.", "Our own script averages the atoms' charges, and gives any maximum of the density on a bond between two like atoms of a non-metal or metalloid to those atoms.", "Electrons between the atoms, as in an electride, count as an atom's unless the density has a maximum there."], "values": {"mean_charges_e": {"V": 0.52, "Rh": -0.78}, "charges_of_unlike_sites_e": {"V1": 0.25, "V2": 0.65}, "mean_basin_volumes_Å3": {"V": 11.1, "Rh": 17.1}}, "structure": {"cell": {"a": 2.945, "c": 15.566}, "sites": [["V", "2a", 0, 0, 0], ["V", "4e", 0, 0, 0.4039], ["Rh", "4e", 0, 0, 0.1859]], "relaxed_in": "r²SCAN", "starting_structure": "a calculated one from the Open Quantum Materials Database"}, "ground_state": {"method": "r²SCAN", "program": "our DFT code", "energy_above_hull_meV_per_atom": 110, "magnetic_order": "none"}, "run_times": {"this_property": ["Our DFT code, r²SCAN single point with Bader charges (5 atoms, 1,600 k-points): 33 s on 4 vCPUs (Intel Xeon)."]}}